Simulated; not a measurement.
{"formula": "Sc4Mg5Ni2", "space_group": "P2/m", "property": "electric field gradients and quadrupole couplings", "method": {"name": "r²SCAN", "program": "our DFT code", "known_error": "In our tests on 74 crystals, 83 quadrupole couplings of various elements lay typically 10% from the measured ones, and within 25% four times in five, though small ones can be far off."}, "notes": ["The gradients are for atoms at rest. Vzz is the tensor's principal value of largest size. A coupling is the size of eQVzz/h, for the isotope's tabulated quadrupole moment Q (Stone, IAEA, INDC(NDS)-0833, 2021). A site's number counts its element's sites in the structure's order.", "The gradient at Ni is less sure than the known error says. In our repeats of gradients over 0.3 × 10²¹ V/m² that passed our other checks, our DFT code's and VASP's sizes differed by over a quarter at 17 of 48 sites of Ni and 12 of 44 of Ir, against 4% of all others."], "caution": "Some of these results are doubtful; see the notes after them.", "structure": {"cell": {"a": 7.7, "b": 3.265, "c": 9.303, "beta": 94.25}, "sites": [["Sc", "2m", 0.3073, 0, 0.5547], ["Sc", "2m", 0.3293, 0, 0.1684], ["Mg", "1b", 0, 0.5, 0], ["Mg", "2n", 0.0427, 0.5, 0.3349], ["Mg", "2n", 0.329, 0.5, 0.8573], ["Ni", "2n", 0.4318, 0.5, 0.3653]], "relaxed_in": "r²SCAN", "starting_structure": "a calculated one from the Alexandria database"}, "values": {"sites": {"Sc1": {"Vzz_1e21_V_per_m2": -0.79, "asymmetry": 0.51, "Vzz_axis": "along b", "isotope": "45Sc", "quadrupole_coupling_size_MHz": 4.22, "highest_NQR_line_MHz": 0.878}, "Sc2": {"Vzz_1e21_V_per_m2": 2.64, "asymmetry": 0.16, "Vzz_axis": "at 89° to its shortest bond (to Ni)", "isotope": "45Sc", "quadrupole_coupling_size_MHz": 14.1, "highest_NQR_line_MHz": 3.0}, "Mg1": {"Vzz_1e21_V_per_m2": -2.28, "asymmetry": 0.18, "isotope": "25Mg", "quadrupole_coupling_size_MHz": 11.0, "highest_NQR_line_MHz": 3.28}, "Mg2": {"Vzz_1e21_V_per_m2": -1.31, "asymmetry": 0.53, "isotope": "25Mg", "quadrupole_coupling_size_MHz": 6.33, "highest_NQR_line_MHz": 1.81}, "Mg3": {"Vzz_1e21_V_per_m2": -1.6, "asymmetry": 0.2, "isotope": "25Mg", "quadrupole_coupling_size_MHz": 7.69, "highest_NQR_line_MHz": 2.29}, "Ni": {"Vzz_1e21_V_per_m2": 5.57, "asymmetry": 0.03, "isotope": "61Ni", "quadrupole_coupling_size_MHz": 21.8, "highest_NQR_line_MHz": 10.9}}}, "ground_state": {"method": "r²SCAN", "program": "our DFT code", "energy_above_hull_meV_per_atom": 17, "magnetic_order": "none"}, "notes_on_the_results": {"notes": ["At Mg1, Mg2, Mg3 and Ni, a coarser mesh of k-points may change the gradient by up to a quarter, or by 0.04 × 10²¹ V/m² where it is small."]}, "run_times": {"this_property": ["Our DFT code, r²SCAN single point with electric field gradients, 2 runs (11 atoms): 13 s (400 k-points) and 20 s (780 k-points) on 16 vCPUs (AMD EPYC)."]}}